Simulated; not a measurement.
{"formula": "NiRhPd2", "space_group": "Cm", "property": "relaxed structure and formation energy", "method": {"name": "r²SCAN", "program": "dft", "known_error": "On magnetic metals in our tests, it missed measured formation enthalpies by 0.08 eV per atom and volumes by 2% on average. Its competing phases and elements may have used any of our builds. Put on one zero, their energies agreed within 0.13 meV per atom in nine of ten, but about one magnetic run in fifty ended in another state."}, "notes": ["A learned potential took the relaxation's first steps, and DFT finished it. No distortion of lower symmetry was looked for, except any that an order of spins or orbitals brings, so the crystal may be unstable against one.", "The hull is built from a list of measured and predicted phases of these elements, in the same method. Most of those were relaxed by a learned potential and then loosely by DFT, which in a few left the potential's cell as it was.", "In our tests the cohesive energies of 22 transition metals missed by 0.4 eV per atom on average, and a compound carries its elements' errors in proportion.", "The states at the Fermi level are averaged over about 0.1 eV.", "A label such as Pd1 counts that element's sites, in the structure's order.", "The formation energy is relative to ferromagnetic fcc Ni, fcc Rh and fcc Pd (ferromagnetic in r²SCAN, unlike the real metal; the moments lower that metal by about 10 meV per Pd atom).", "Our list of phases has no other structure of this formula, so none was compared.", "The calculation leaves out spin–orbit coupling, which is strong on Rh, and can change or remove the moments, and with them the order and any gap.", "r²SCAN can give a metal moments that are too large, or that the real one lacks, and can choose the wrong order."], "values": {"formation_energy_eV_per_atom": 0.055, "energy_above_hull_meV_per_atom": 70, "cohesive_energy_eV_per_atom": 4.52, "band_gap_eV": 0.0, "states_at_fermi_level_per_eV_per_atom": 0.96, "unenhanced_sommerfeld_coefficient_mJ_per_K2_per_mol_of_atoms": 2.25, "density_g_per_cm3": 11.28, "volume_Å3_per_atom": 13.78, "magnetic_order": "ferromagnetic", "kind_of_order_is_decided_in_this_method": true, "net_moment_μB_per_formula_unit": 2.67, "dimensions_of_bonding": 3, "is_polar": true, "nearest_neighbours_Å": {"Ni–Rh": 2.58, "Ni–Pd": 2.64, "Rh–Pd": 2.65}, "neighbours": {"Ni": "3 Rh (2 at 2.58 and 1 at 2.78 Å), 7 Pd (2 at 2.64, 2 at 2.66 and 3 at 2.73 Å) and 2 Ni at 2.70 Å [cuboctahedron]", "Rh": "3 Ni (2 at 2.58 and 1 at 2.78 Å), 7 Pd at 2.65 to 2.74 Å and 2 Rh at 2.70 Å [cuboctahedron]", "Pd1": "3 Rh (1 at 2.66 and 2 at 2.73 Å), 4 Ni (2 at 2.66 and 2 at 2.73 Å) and 5 Pd (1 at 2.68, 2 at 2.70 and 2 at 2.75 Å) [cuboctahedron]", "Pd2": "3 Ni (2 at 2.64 and 1 at 2.73 Å), 4 Rh (2 at 2.65 and 2 at 2.74 Å) and 5 Pd (1 at 2.68, 2 at 2.70 and 2 at 2.75 Å) [cuboctahedron]"}, "lowest_mixture_of_other_formulas": [{"formula": "NiPd3", "space_group": "P4/mmm", "share_of_atoms": 0.667, "formation_energy_eV_per_atom": -0.023, "structure_is_by_analogy": true}, {"formula": "Rh", "share_of_atoms": 0.229}, {"formula": "Ni4Rh", "space_group": "I4/m", "share_of_atoms": 0.104, "formation_energy_eV_per_atom": -0.002, "structure_is_from": "Alexandria"}], "energy_above_that_mixture_meV_per_atom": 70}, "structure": {"cell": {"a": 8.931, "b": 2.696, "c": 4.665, "beta": 101.17}, "sites": [["Ni", "2a", 0, 0, 0], ["Rh", "2a", 0.2616, 0, 0.7617], ["Pd", "2a", 0.5045, 0, 0.5095], ["Pd", "2a", 0.7458, 0, 0.2446]], "relaxed_in": "r²SCAN", "before_relaxation": {"source": "a calculated one from the Alexandria database", "space_group": "Cm", "cell": {"a": 9.02, "b": 2.729, "c": 4.706, "beta": 100.92}, "sites": [["Ni", "2a", 0, 0, 0], ["Rh", "2a", 0.2604, 0, 0.7641], ["Pd", "2a", 0.5047, 0, 0.5108], ["Pd", "2a", 0.7469, 0, 0.248]]}}, "run_times": {"relaxation_and_ground_state": ["The learned potential PET-OMat, first guess at the structure, which DFT may not use (4 atoms): 11 s on 4 vCPUs (AMD EPYC).", "r²SCAN single point, 11 runs: from 19 s (4 atoms, 648 k-points, light settings) to 76 s (8 atoms, 324 k-points, spin-polarised, light settings) on 4 vCPUs (Intel Xeon), summing to 8.2 min.", "r²SCAN single point, 6 runs (spin-polarised): from 10 s (8 atoms, 320 k-points, light settings) to 73 s (8 atoms, 864 k-points) on 16 vCPUs, summing to 2.3 min.", "r²SCAN relaxation, 4 runs (spin-polarised): from 12 s (4 atoms, 756 k-points, 5 steps) to 56 s (4 atoms, 3,960 k-points, 5 steps) on 16 vCPUs (AMD EPYC), summing to 1.8 min.", "r²SCAN single point (4 atoms, 648 k-points, spin-polarised, light settings): 83 s on 4 vCPUs (Intel Xeon).", "r²SCAN single point with band energies (4 atoms, 3,960 k-points, bands at 914 k-points, spin-polarised): 32 s on 16 vCPUs (AMD EPYC).", "Together these used 1.9 vCPU-hours."]}}